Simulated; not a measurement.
{"formula": "Th2Co", "space_group": "C2/m", "property": "Bader charges", "method": {"name": "r²SCAN, with Bader's analysis of the density", "program": "our DFT code", "known_error": "In our tests on over 100 crystals, our DFT code's and VASP's mean charges of an element differed by 0.01 e in the median, and by about 0.3 e at most, in perchlorates, where our DFT code's match a calculation with all the electrons."}, "notes": ["Sites are numbered by element in the order of the structure's list, and are given only where an element's atoms differ by 0.05 e or more.", "A Bader charge is not an oxidation state: in a salt it's usually smaller, and in an alloy it also counts how the atoms share the space.", "Our own script averages the atoms' charges, and gives any maximum of the density on a bond between two like atoms of a non-metal or metalloid to those atoms.", "Electrons between the atoms, as in an electride, count as an atom's unless the density has a maximum there.", "The values leave out spin–orbit coupling.", "The remaining notes are on the crystal's structure and ground state.", "r²SCAN puts the magnetic metals Cr, Fe and Co too low in energy beside many of their compounds, so one that has been made can seem unstable, most of all where that element is among its competing phases."], "caution": "The crystal's structure or ground state is in some doubt; see the notes after the results.", "structure": {"cell": {"a": 11.745, "b": 3.663, "c": 8.647, "beta": 127.74}, "sites": [["Th", "4i", 0.0664, 0, 0.3553], ["Th", "4i", 0.3206, 0, 0.9061], ["Co", "4i", 0.355, 0, 0.3585]], "relaxed_in": "r²SCAN", "starting_structure": "a calculated one from the Alexandria database"}, "values": {"mean_charges_e": {"Th": 0.67, "Co": -1.33}, "charges_of_unlike_sites_e": {"Th1": 0.93, "Th2": 0.41}, "mean_basin_volumes_Å3": {"Th": 27.5, "Co": 18.6}}, "ground_state": {"method": "r²SCAN", "program": "our DFT code", "energy_above_hull_meV_per_atom": 7, "magnetic_order": "none"}, "notes_on_the_results": {"notes": ["The remaining notes are on the crystal's structure and ground state.", "Learned potentials relaxed some other structures of this formula and put them higher, and DFT didn't calculate them, so one may still be lower."]}, "run_times": {"this_property": ["Our DFT code, r²SCAN single point with Bader charges (6 atoms, 648 k-points): 68 s on 4 vCPUs (Intel Xeon)."]}}